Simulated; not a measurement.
{"formula": "TaPtGa", "space_group": "P6_3/mmc", "property": "relaxed structure and formation energy", "method": {"name": "r²SCAN", "program": "dft", "known_error": "On alloys and other crystals with few anions or none in our tests, it missed measured formation enthalpies by 0.05 eV per atom and volumes by 1.5% on average. Its competing phases and elements may have used any of our builds. Put on one zero, their energies agreed within 0.13 meV per atom in nine of ten, but about one magnetic run in fifty ended in another state."}, "notes": ["A learned potential took the relaxation's first steps, and DFT finished it. No distortion of lower symmetry was looked for, except any that an order of spins or orbitals brings, so the crystal may be unstable against one.", "The values with spin–orbit coupling rest on a further run, with no atom moved. All the others leave it out.", "The hull is built from a list of measured and predicted phases of these elements, in the same method. Most of those were relaxed by a learned potential and then loosely by DFT, which in a few left the potential's cell as it was.", "In our tests the cohesive energies of 22 transition metals missed by 0.4 eV per atom on average, and a compound carries its elements' errors in proportion.", "The states at the Fermi level are averaged over about 0.1 eV.", "The formation energy is relative to bcc Ta, fcc Pt and α-Ga."], "values": {"formation_energy_eV_per_atom": -0.562, "energy_above_hull_meV_per_atom": 131, "cohesive_energy_eV_per_atom": 6.05, "band_gap_eV": 0.0, "states_at_fermi_level_per_eV_per_atom": 0.62, "unenhanced_sommerfeld_coefficient_mJ_per_K2_per_mol_of_atoms": 1.45, "density_g_per_cm3": 15.69, "volume_Å3_per_atom": 15.72, "magnetic_order": "none", "formation_energy_with_spin_orbit_eV_per_atom": -0.554, "band_gap_with_spin_orbit_eV": 0.0, "states_at_fermi_level_with_spin_orbit_per_eV_per_atom": 0.63, "dimensions_of_bonding": 3, "is_polar": false, "nearest_neighbours_Å": {"Pt–Ga": 2.54, "Ta–Ta": 2.82}, "neighbours": {"Ta": "2 Ta at 2.82 Å, 6 Pt at 2.90 Å and 6 Ga at 2.90 Å", "Pt": "5 Ga (3 at 2.54 and 2 at 2.82 Å) and 6 Ta at 2.90 Å", "Ga": "5 Pt (3 at 2.54 and 2 at 2.82 Å) and 6 Ta at 2.90 Å"}, "shortest_distances_of_other_pairs_Å": {"Pt–Pt": 3.79, "Ga–Ga": 3.79}, "lowest_mixture_of_other_formulas": [{"formula": "Ta3Ga2", "space_group": "P4/mbm", "share_of_atoms": 0.357, "formation_energy_eV_per_atom": -0.364, "structure_is_from": "the Materials Project"}, {"formula": "TaPt2", "space_group": "Cmcm", "share_of_atoms": 0.357, "formation_energy_eV_per_atom": -0.817, "structure_is_from": "the Materials Project"}, {"formula": "PtGa2", "space_group": "Fm-3m", "share_of_atoms": 0.286, "formation_energy_eV_per_atom": -0.63, "structure_is_from": "the Materials Project"}], "energy_above_that_mixture_meV_per_atom": 40}, "structure": {"cell": {"a": 4.396, "c": 5.637}, "sites": [["Ta", "2a", 0, 0, 0], ["Pt", "2c", "1/3", "2/3", 0.25], ["Ga", "2d", "1/3", "2/3", 0.75]], "relaxed_in": "r²SCAN", "before_relaxation": {"source": "a calculated one from the Alexandria database", "space_group": "P6_3/mmc", "cell": {"a": 4.425, "c": 5.704}, "sites": [["Ta", "2a", 0, 0, 0], ["Pt", "2c", "1/3", "2/3", 0.25], ["Ga", "2d", "1/3", "2/3", 0.75]]}}, "notes_on_the_results": {"notes": ["The crystal lies 131 meV per atom above another structure of this formula, one from OQMD in space group F-43m. That structure has a formation energy of −0.692 eV per atom and 18.2 Å³ per atom, and is listed with 3 atoms in its primitive cell. On its own mesh of k-points, that structure's gap is 1.4 eV in r²SCAN.", "No lower state came from starting with parallel or opposed spins. The first, coarse run had moments, which died in the relaxation."]}, "run_times": {"relaxation_and_ground_state": ["The learned potential PET-MAD, first guess at the structure, which DFT may not use (6 atoms): 19 s on 4 vCPUs (AMD EPYC).", "r²SCAN single point, 13 runs: from 4 s (6 atoms, 448 k-points, light settings) to 30 s (12 atoms, 256 k-points, spin-polarised, light settings) on 4 vCPUs (Intel Xeon), summing to 2.5 min.", "r²SCAN single point, 4 runs (12 atoms, spin-polarised, light settings): from 7 s (224 k-points) to 21 s (256 k-points) on 16 vCPUs (Intel Xeon), summing to 58 s.", "r²SCAN relaxation, 2 runs (6 atoms, 567 k-points, spin-polarised, 4 steps): 7 to 8 s each on 16 vCPUs (Intel Xeon).", "r²SCAN relaxation (6 atoms, 1,089 k-points, 5 steps): 22 s on 4 vCPUs (Intel Xeon).", "r²SCAN single point with band energies (6 atoms, 567 k-points, bands at 201 k-points): 13 s on 4 vCPUs (Intel Xeon).", "r²SCAN single point with density of states (6 atoms, 245 k-points, 1,960-point k-mesh for the density of states): 13 s on 4 vCPUs (Intel Xeon).", "r²SCAN+SOC single point with density of states (6 atoms, 245 k-points, 1,960-point k-mesh for the density of states): 16 s on 16 vCPUs (Intel Xeon).", "Together these used 38 vCPU-minutes."]}}